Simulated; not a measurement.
{"formula": "CoFeF5", "space_group": "Immm", "property": "band gap", "method": {"name": "HSE06, without phonons or spin–orbit coupling", "program": "dft", "known_error": "In our tests on 44 magnetic insulators of 3d metals, HSE06 missed the measured gap, mostly an edge of absorption, by 0.7 eV on average, and was usually too wide."}, "notes": ["Whether the gap is direct is judged in the zone of the magnetic cell, which is twice as large as the crystal's primitive cell and folds its bands.", "Excitations within a partly filled d shell can absorb light far below this gap.", "The remaining notes are on the crystal's structure and ground state.", "r²SCAN+U can choose the wrong magnetic order, or give one to a crystal that really has none."], "caution": "The crystal's structure or ground state is in some doubt; see the notes after the results.", "values": {"band_gap_eV": 3.6, "gap_type": "indirect, but nearly direct", "least_direct_gap_eV": 3.62, "sizes_of_the_largest_moments_within_atomic_spheres_μB": {"Fe": 4.06, "Co": 2.59}}, "structure": {"cell": {"a": 3.742, "b": 6.35, "c": 7.683}, "sites": [["Co", "2a", 0, 0, 0], ["Fe", "2c", 0.5, 0.5, 0], ["F", "2d", 0.5, 0, 0.5], ["F", "4h", 0, 0.3074, 0.5], ["F", "4i", 0, 0, 0.2495]], "relaxed_in": "r²SCAN+U (U = 2.3 eV on Co and 2.5 eV on Fe)", "starting_structure": "a calculated one from the Alexandria database"}, "ground_state": {"method": "r²SCAN+U", "program": "dft", "energy_above_hull_meV_per_atom": 76, "band_gap_eV": 2.66, "magnetic_order": "antiferromagnetic"}, "notes_on_the_results": {"notes": ["The remaining notes are on the crystal's structure and ground state.", "In its magnetic order, a distortion strains the crystal by up to 1.5% and shifts atoms by up to 0.06 Å, which is averaged out in the structure that is given."]}, "run_times": {"this_property": ["HSE06 single point with band energies (14 atoms, 45 k-points, bands at 7 k-points, spin-polarised): 42 s on 16 vCPUs (AMD EPYC)."]}}